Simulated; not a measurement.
{"formula": "Ca5Pd2Au2", "space_group": "Cmce", "property": "optical response and colour of a metal", "method": {"name": "r²SCAN", "program": "dft", "known_error": "In our tests on 21 metals, its reflectance near 633 nm missed the measured one by 4 percentage points in the median, but by 19 to 28 in copper, TiN and AuAl₂, and in an earlier test by 38 in VN."}, "notes": ["The spectrum is that of independent particles, without local fields or spin–orbit coupling. The free electrons' damping isn't calculated, but taken as 0.1 eV. The transitions between bands are smeared by 0.1 eV, and their lifetimes, which would smooth peaks and dips, are left out.", "A reflectance is a flat surface's at normal incidence, and the colour is that of its mirror reflection in daylight. They and ε are means over polarisations. The film is free-standing and has that mean ε, and the sunlight is AM1.5G. The sphere is far smaller than the wavelength, and a value for a range is a mean over photon energy.", "r²SCAN puts the filled d bands of Au too high, so any transitions from them begin too low, in a true metal by some tenths of an eV.", "The lowest plasmon is taken as the first energy at which ε₁ rises through zero with an ε₂ under 2, or under 5 if that zero is sharp. The strongest peak of energy loss can lie far higher. Over 8 eV ε₁ often grazes zero, so the plasmon can be many eV wide, and another zero could have counted. Its energy hasn't been tested against measurement."], "values": {"unscreened_plasma_energy_of_free_electrons_eV": 3.01, "least_unscreened_plasma_energy_over_polarisations_eV": 2.8, "polarisation_of_plasmon_and_onset": "along c", "lowest_plasmon_eV": 9.17, "interband_onset_eV": null, "reflectance_percent": {"450 nm": 42, "550 nm": 57, "633 nm": 62, "650 nm": 61}, "permittivity_at_633_nm": {"ε1": -7.6, "ε2": 12}, "interband_ε2": {"0.5 eV": 51, "0.75 eV": 40, "1 eV": 37, "1.25 eV": 24, "1.5 eV": 17, "2 eV": 11, "3 eV": 5.9, "5 eV": 3.9}, "plasmonic_quality_−ε1/ε2_at_633_nm": 0.65, "colour_CIELAB": {"L*": 80, "a*": 0, "b*": 14, "C*": 14}, "sunlight_absorbed_by_an_opaque_piece_percent": 40, "daylight_through_a_10_nm_film_percent": 44, "width_of_hyperbolic_range_eV": 0.0, "absorption_of_a_small_sphere_in_water_um2_per_um3": {"400 to 700 nm": 34, "700 to 1350 nm": 6.6}, "mean_interband_ε2_from_800_to_2500_nm": 32}, "structure": {"cell": {"a": 15.21, "b": 7.751, "c": 7.779}, "sites": [["Ca", "4a", 0, 0, 0], ["Ca", "16g", 0.1347, 0.1707, 0.3336], ["Pd", "8f", 0, 0.1241, 0.6248], ["Au", "8d", 0.2023, 0, 0]], "relaxed_in": "r²SCAN", "starting_structure": "a calculated one from the Alexandria database"}, "ground_state": {"method": "r²SCAN", "program": "dft", "energy_above_hull_meV_per_atom": 25, "magnetic_order": "none"}, "notes_on_the_results": {"notes": ["The free electrons' plasma energy is 3.01 eV (2.8 along a, 3.1 along b and 3.1 along c). The plasmon is given for light polarised along c, where the crystal conducts best. That polarisation's ε₁ first rises through zero at 3.49 eV, but with an ε₂ of 4.5 that is too damped to count as a plasmon. With such a loss a zero counts only if its width is under a fifth of its energy, and this one's width is 1.68 eV. The lowest zero that is sharp, or has little loss, is the plasmon at 9.17 eV.", "Up to 8 eV, the mean ε₂ of the transitions between bands has a local peak of 6.0 at 3.9 eV. For light polarised along c, the ε₂ of the transitions between bands is already over 1 at 0.3 eV, the lowest energy that is looked at, so no onset is given. A clear window, in which it stays under 1 just above the plasmon, is looked for only where the plasmon lies under 5 eV.", "At 633 nm, depending on the polarisation, it reflects 63% along a, 60% along b and 62% along c, a contrast of 3 points.", "Between 0.5 and 5 eV, a small sphere of it in water absorbs with its most prominent peak at 3.34 eV, where its cross-section for each volume is 56 μm² per μm³ and ε is −0.95 + 4.4i for the polarisation that absorbs most. By 5 eV that cross-section has risen further, to 82. The sphere's plasmon needs ε₁ near −3.5 and a small ε₂.", "From 6.00 eV to 6.24 eV, ε₁ is negative for one polarisation and positive for another, and that is the widest of several such stretches. But to count as hyperbolic it has to be larger in size than ε₂ in both, and no such range is 0.05 eV wide. Within that stretch it comes nearest at 6.12 eV, where ε is 0.37 + 3.6i along a, −0.68 + 3.4i along b and −0.14 + 3.1i along c."]}, "run_times": {"this_property": ["r²SCAN single point with independent-particle optics (18 atoms, 144 k-points, 36-point k-mesh for the optics, 323 bands, k·p interpolation between the k-points): 1.8 min on 16 vCPUs (Intel Xeon)."]}}